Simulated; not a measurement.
{"formula": "C8H7NO3", "space_group": "Pc", "property": "refractive index and optical absorption", "method": {"name": "r²SCAN+rVV10 by independent particles, moved to HSE06's gap, without excitons, local fields, phonons or spin–orbit coupling", "program": "dft", "known_error": "In our tests on three crystals of molecules or rare-gas atoms the refractive index was 6 to 9% too high, partly because their relaxed cells are denser than the measured ones."}, "notes": ["Local fields, which are strong in a molecule or a molecular ion, would lower the index most along its bonds, and can halve the birefringence, though they hardly changed a carbonate's.", "The onsets rest on HSE06's gap, which is too narrow in such crystals, and leave out excitons, which lower a real edge and so take back much of that error, or reverse it. In our two tests, that gap lay 0.3 and 0.4 eV above the measured edge of absorption.", "Coordinates of k are in the reciprocal axes of the conventional cell.", "The remaining notes are on the crystal's structure and ground state.", "In a crystal of molecules, the gap in r²SCAN+rVV10 was typically 35 to 45% narrower than by G₀W₀ in our tests."], "values": {"refractive_index_at_long_wavelengths": 1.83, "electronic_permittivity": 3.35, "refractive_index_at_589_nm": 1.9, "refractive_index_at_589_nm_by_polarisation": {"along b": 1.64, "at 30° from c": 1.84, "at 30° from a": 2.18}, "birefringence_at_long_wavelengths": 0.442, "birefringence_at_589_nm": 0.536, "abbe_number": 15, "onset_of_direct_absorption_at_1_per_μm_eV": 4.05, "onset_above_band_gap_eV": 0.0, "onset_of_direct_absorption_at_10_per_μm_eV": 4.06, "direct_absorption_at_589_nm_per_μm": 0, "efficiency_of_an_ideal_solar_cell_0.5_μm_thick_by_direct_absorption_percent": 0.0}, "structure": {"cell": {"a": 8.115, "b": 3.671, "c": 11.431, "beta": 89.7}, "sites": [["C", "2a", 0, 0.0373, 0], ["C", "2a", 0.1656, 0.1531, 0.0368], ["C", "2a", 0.2172, 0.0759, 0.1503], ["C", "2a", 0.2745, 0.3252, 0.9594], ["C", "2a", 0.375, 0.1617, 0.1866], ["C", "2a", 0.4326, 0.4101, 0.9942], ["C", "2a", 0.4841, 0.3278, 0.1078], ["C", "2a", 0.7363, 0.3211, 0.2283], ["H", "2a", 0.132, 0.0559, 0.7101], ["H", "2a", 0.2348, 0.3911, 0.8715], ["H", "2a", 0.4148, 0.0969, 0.2742], ["H", "2a", 0.5176, 0.4576, 0.4342], ["H", "2a", 0.7085, 0.4144, 0.5792], ["H", "2a", 0.8613, 0.4331, 0.2247], ["H", "2a", 0.8487, -0.0305, 0.3713], ["O", "2a", 0.69, 0.1196, 0.309], ["O", "2a", 0.9075, 0.1413, 0.563], ["O", "2a", 0.96, 0.1365, 0.8926], ["N", "2a", 0.6451, 0.4254, 0.1368]], "relaxed_in": "r²SCAN+rVV10", "starting_structure": "a measured one from the Crystallography Open Database"}, "ground_state": {"method": "r²SCAN+rVV10", "program": "dft", "energy_above_hull_meV_per_atom": 175, "magnetic_order": "none"}, "notes_on_the_results": {"notes": ["Every transition is moved up by 0.72 eV, which makes the least direct gap 4.05 eV, as in HSE06. That is also its band gap.", "The transition across r²SCAN+rVV10's least direct gap, at the zone-boundary point k = (0.5, 0, 0), is allowed: its Kane energy 2|p|²/m is 1.74 eV, as a mean over polarisations. That is summed over the 2 transitions within about 0.03 eV of the lowest. Another strong transition lies only 0.09 eV higher, and isn't counted.", "Some polarisation reaches 1 per μm at 4.05 eV, and at 4.30 eV all of them do, a spread of 0.26 eV. The first polarisation lies at 17° from a and the last at 23° from c, 84° apart.", "Up to 11 eV, the mean ε₂, smoothed by 0.1 eV, has 5 peaks, of which the lowest in energy and the most prominent are 6.4 at 4.3 eV, 2.5 at 5.5 eV, 6.3 at 6.2 eV and 2.0 at 7.6 eV.", "The remaining notes are on the crystal's structure and ground state.", "Its volume ends 7% smaller than in the measured structure from which it began. The calculation leaves out thermal and zero-point expansion."]}, "run_times": {"this_property": ["HSE06 single point with band energies (38 atoms, 20 k-points, bands at 7 k-points): 19 s on 16 vCPUs (AMD EPYC).", "r²SCAN+rVV10 single point with independent-particle optics (38 atoms, 48 k-points, 24-point k-mesh for the optics, 149 bands, k·p interpolation between the k-points): 18 s on 16 vCPUs (AMD EPYC).", "r²SCAN+rVV10 single point with independent-particle optics (38 atoms, 48 k-points, 1 k-point for the optics, 52 empty bands): 14 s on 16 vCPUs (AMD EPYC).", "Together these used 14 vCPU-minutes."]}}